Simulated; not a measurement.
{"formula": "Nd3Ga", "space_group": "Pm-3m", "property": "electric field gradients and quadrupole couplings", "method": {"name": "r²SCAN", "program": "our DFT code", "known_error": "In our tests on 74 crystals, 83 quadrupole couplings of various elements lay typically 10% from the measured ones, and within 25% four times in five, though small ones can be far off."}, "notes": ["The gradients are for atoms at rest. Vzz is the tensor's principal value of largest size.", "In our tests on five metals of lanthanides with 4f in the core, each relaxed in both codes, our DFT code's and VASP's gradients at atoms other than the lanthanide and Pt differed by up to a quarter, and small ones and their asymmetries by more.", "The remaining notes are on the crystal's structure and ground state.", "A real form can lie above another if it is made at high pressure or temperature. DFT can also misrank two forms, as r²SCAN puts rutile above anatase, and hcp Co above bcc.", "Nd is calculated as trivalent, with its 4f electrons held in the core, so their moment and levels are left out. Its PAW file is pslibrary's, regenerated with an added f projector that was set by agreement with VASP."], "caution": "The crystal's structure or ground state is in some doubt; see the notes after the results.", "values": {"sites": {"Nd": {"Vzz_1e21_V_per_m2": null}, "Ga": {"Vzz_1e21_V_per_m2": 0.0}}}, "structure": {"cell": {"a": 4.849}, "sites": [["Nd", "3c", 0, 0.5, 0.5], ["Ga", "1a", 0, 0, 0]], "relaxed_in": "r²SCAN", "starting_structure": "a calculated one from the Materials Project"}, "ground_state": {"method": "r²SCAN", "program": "our DFT code", "energy_above_hull_meV_per_atom": 73, "magnetic_order_without_4f_moments": "none"}, "notes_on_the_results": {"notes": ["In 10²¹ V/m², Vzz comes out as +15.8 (asymmetry 0.00) at Nd. That isn't given as a value, since the 4f electrons are frozen as a round shell, which leaves out their own gradient.", "The remaining notes are on the crystal's structure and ground state.", "Another structure of this formula, one from Alexandria in space group I-4, lies 29 meV per atom below the crystal."]}, "run_times": {"this_property": ["Our DFT code, r²SCAN single point with electric field gradients, 2 runs (4 atoms): 9 s (3,456 k-points) and 19 s (9,826 k-points) on 4 vCPUs (AMD EPYC)."]}}